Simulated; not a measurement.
{"formula": "PrVGe3", "space_group": "P6_3/mmc", "property": "electric field gradients and quadrupole couplings", "method": {"name": "r²SCAN", "program": "our DFT code", "known_error": "In our tests on 74 crystals, none a known magnet or with a U, 83 quadrupole couplings lay typically 10% from the measured ones, but small ones can be far off, and in four salts with nearly degenerate d orbitals Fe's Mössbauer splittings were mostly 1.6 to 3 times too large."}, "notes": ["The gradients are for atoms at rest. Vzz is the tensor's principal value of largest size. A coupling is the size of eQVzz/h, for the isotope's tabulated quadrupole moment Q (Stone, IAEA, INDC(NDS)-0833, 2021).", "The gradients are those of the magnetic state, whose order, uneven filling of the orbitals or slight distortion can give a site a gradient or an asymmetry that the structure's symmetry forbids. Where it makes a site's atoms differ, the largest is given. An NQR line leaves out the hyperfine field of that order, which would split it.", "In our tests on five metals of lanthanides with 4f in the core, each relaxed in both codes, our DFT code's and VASP's gradients at atoms other than the lanthanide and Pt differed by up to a quarter, and small ones and their asymmetries by more.", "Any hyperfine field from the 4f moments of Pr is left out.", "The remaining notes are on the crystal's structure and ground state.", "Pr is calculated as trivalent, with its 4f electrons held in the core, so their moment and levels are left out. Its PAW file is pslibrary's, regenerated with an added f projector that was set by agreement with VASP.", "r²SCAN can give a metal moments that are too large, or that the real one lacks, and can choose the wrong order."], "caution": "Some of these results are doubtful; see the notes after them.", "values": {"sites": {"Pr": {"Vzz_1e21_V_per_m2": null}, "V": {"Vzz_1e21_V_per_m2": -0.77, "asymmetry": 0.0, "Vzz_axis": "along c", "isotope": "51V", "quadrupole_coupling_size_MHz": 0.971, "highest_NQR_line_MHz": 0.208}, "Ge": {"Vzz_1e21_V_per_m2": 2.74, "asymmetry": 0.49, "isotope": "73Ge", "quadrupole_coupling_size_MHz": 13.0, "highest_NQR_line_MHz": 2.12}}}, "structure": {"cell": {"a": 6.236, "c": 5.776}, "sites": [["Pr", "2c", "1/3", "2/3", 0.25], ["V", "2a", 0, 0, 0], ["Ge", "6h", 0.803, 0.606, 0.25]], "relaxed_in": "r²SCAN", "starting_structure": "a calculated one from the Materials Project"}, "ground_state": {"method": "r²SCAN", "program": "our DFT code", "energy_above_hull_meV_per_atom": 0, "magnetic_order_without_4f_moments": "antiferromagnetic"}, "notes_on_the_results": {"notes": ["In 10²¹ V/m², Vzz comes out as +0.69 (asymmetry 0.00) at Pr. That isn't given as a value, since the 4f electrons are frozen as a round shell, which leaves out their own gradient.", "By Löwdin's projections, V's d orbitals hold 4.03 electrons, and dxy + dx²−y² − (dxz + dyz)/2 − dz² is +0.07, with z along the axis of Vzz. These counts move charge from anions to cations, so they compare only between sites with like neighbours, and to about 0.03 electron. A positive imbalance makes Vzz more positive, but uneven p orbitals, which aren't counted, often outweigh it.", "At Ge, a coarser mesh of k-points may change the gradient by up to a quarter, or by 0.04 × 10²¹ V/m² where it is small."]}, "run_times": {"this_property": ["Our DFT code, r²SCAN single point with electric field gradients, 2 runs (10 atoms, spin-polarised): 36 s (1,100 k-points) and 64 s (2,366 k-points) on 16 vCPUs (AMD EPYC).", "Our DFT code, r²SCAN single point (10 atoms, 576 k-points, spin-polarised): 26 s on 16 vCPUs (AMD EPYC).", "Together these used 34 vCPU-minutes."]}}